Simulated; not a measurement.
{"series": "Responses to fields and strains: ZrO2 with n uncompensated anion vacancies, in a cell of 32 formula units, as a (001) film at +2% strain", "what_changes": "the number n", "about": "These values are gathered from the members' own records, and the series may have further members that aren't given here. A pair of members is compared in the methods that have both. The methods disagree on it if two put it in opposite orders, each by more than any stated margin, and it's otherwise too close to tell if one is within that margin. Signs are counted likewise. A percentage is null where the mean size is within the margin. Agreement between methods doesn't show that they're right.", "quantities": [{"quantity": "the polar phase's static permittivity normal to the film", "methods_and_checks": ["DFT, for one domain at 0 K, from structures that the learned potential PET-MAD proposed. Each functional has its own relaxations. Against measurements, the static permittivity of stress-free cells in r²SCAN+rVV10 had errors of −31 to +145% (8 values) in HfO2 and its alloys and −11 to +27% (6 values) in ZrO2 and its alloys."], "members": [{"member": "n = 0 (Zr32O64)", "r²SCAN+rVV10": 28.6, "r²SCAN": 29.8, "PBEsol": 29.5, "LDA": 27.0}, {"member": "n = 1 (Zr32O63)", "r²SCAN+rVV10": 28.6, "r²SCAN": 29.8, "PBEsol": 29.4, "LDA": 26.9}, {"member": "n = 2 (Zr32O62)", "r²SCAN+rVV10": 28.3, "r²SCAN": 29.5, "PBEsol": 28.9, "LDA": 26.6}], "agreement": {"margin": 0.3, "all methods": {"on_each_member's_sign": {"agree": 3, "disagree": 0}, "on_each_pair's_order": {"agree": 0, "disagree": 0, "too_close_to_tell": 3}}, "r²SCAN against r²SCAN+rVV10": {"on_each_member's_sign": {"agree": 3, "disagree": 0}, "on_each_pair's_order": {"agree": 0, "disagree": 0, "too_close_to_tell": 3}, "mean_difference": 1.2, "mean_absolute_difference_as_percent_of_the_mean_size": 4.2, "mean_absolute_difference_in_changes_between_members_as_percent_of_their_mean_size": null}, "PBEsol against r²SCAN+rVV10": {"on_each_member's_sign": {"agree": 3, "disagree": 0}, "on_each_pair's_order": {"agree": 0, "disagree": 0, "too_close_to_tell": 3}, "mean_difference": 0.767, "mean_absolute_difference_as_percent_of_the_mean_size": 2.7, "mean_absolute_difference_in_changes_between_members_as_percent_of_their_mean_size": null}, "LDA against r²SCAN+rVV10": {"on_each_member's_sign": {"agree": 3, "disagree": 0}, "on_each_pair's_order": {"agree": 0, "disagree": 0, "too_close_to_tell": 3}, "mean_difference": -1.67, "mean_absolute_difference_as_percent_of_the_mean_size": 5.8, "mean_absolute_difference_in_changes_between_members_as_percent_of_their_mean_size": null}}}, {"quantity": "the polar phase's e33, in C/m²", "methods_and_checks": ["DFT, for one domain at 0 K, from structures that the learned potential PET-MAD proposed. Each functional has its own relaxations. Signs are for an axis along the polarisation, as counted from the fluorite structure. This quantity wasn't checked against measurements in HfO2 or ZrO2."], "members": [{"member": "n = 0 (Zr32O64)", "r²SCAN+rVV10": -2.28, "r²SCAN": -2.16, "PBEsol": -2.19, "LDA": -2.35}, {"member": "n = 1 (Zr32O63)", "r²SCAN+rVV10": -2.46, "r²SCAN": -2.3, "PBEsol": -2.35, "LDA": -2.54}, {"member": "n = 2 (Zr32O62)", "r²SCAN+rVV10": -2.62, "r²SCAN": -2.46, "PBEsol": -2.51, "LDA": -2.73}], "agreement": {"margin": 0.015, "all methods": {"on_each_member's_sign": {"agree": 3, "disagree": 0}, "on_each_pair's_order": {"agree": 3, "disagree": 0}}, "r²SCAN against r²SCAN+rVV10": {"on_each_member's_sign": {"agree": 3, "disagree": 0}, "on_each_pair's_order": {"agree": 3, "disagree": 0}, "mean_difference": 0.147, "mean_absolute_difference_as_percent_of_the_mean_size": 6.0, "mean_absolute_difference_in_changes_between_members_as_percent_of_their_mean_size": 11.8}, "PBEsol against r²SCAN+rVV10": {"on_each_member's_sign": {"agree": 3, "disagree": 0}, "on_each_pair's_order": {"agree": 3, "disagree": 0}, "mean_difference": 0.103, "mean_absolute_difference_as_percent_of_the_mean_size": 4.2, "mean_absolute_difference_in_changes_between_members_as_percent_of_their_mean_size": 5.9}, "LDA against r²SCAN+rVV10": {"on_each_member's_sign": {"agree": 3, "disagree": 0}, "on_each_pair's_order": {"agree": 3, "disagree": 0}, "mean_difference": -0.0867, "mean_absolute_difference_as_percent_of_the_mean_size": 3.5, "mean_absolute_difference_in_changes_between_members_as_percent_of_their_mean_size": 11.8}}}, {"quantity": "the polar phase's d33 with its plane clamped, in pm/V", "methods_and_checks": ["DFT, for one domain at 0 K, from structures that the learned potential PET-MAD proposed. Each functional has its own relaxations. Signs are for an axis along the polarisation, as counted from the fluorite structure. This quantity wasn't checked against measurements in HfO2 or ZrO2."], "members": [{"member": "n = 0 (Zr32O64)", "r²SCAN+rVV10": -6.64, "r²SCAN": -6.19, "PBEsol": -6.59, "LDA": -6.95}, {"member": "n = 1 (Zr32O63)", "r²SCAN+rVV10": -7.63, "r²SCAN": -6.99, "PBEsol": -7.56, "LDA": -8.12}, {"member": "n = 2 (Zr32O62)", "r²SCAN+rVV10": -8.72, "r²SCAN": -7.93, "PBEsol": -8.66, "LDA": -9.54}], "agreement": {"margin": 0.05, "all methods": {"on_each_member's_sign": {"agree": 3, "disagree": 0}, "on_each_pair's_order": {"agree": 3, "disagree": 0}}, "r²SCAN against r²SCAN+rVV10": {"on_each_member's_sign": {"agree": 3, "disagree": 0}, "on_each_pair's_order": {"agree": 3, "disagree": 0}, "mean_difference": 0.627, "mean_absolute_difference_as_percent_of_the_mean_size": 8.2, "mean_absolute_difference_in_changes_between_members_as_percent_of_their_mean_size": 16.3}, "PBEsol against r²SCAN+rVV10": {"on_each_member's_sign": {"agree": 3, "disagree": 0}, "on_each_pair's_order": {"agree": 3, "disagree": 0}, "mean_difference": 0.06, "mean_absolute_difference_as_percent_of_the_mean_size": 0.8, "mean_absolute_difference_in_changes_between_members_as_percent_of_their_mean_size": 1.0}, "LDA against r²SCAN+rVV10": {"on_each_member's_sign": {"agree": 3, "disagree": 0}, "on_each_pair's_order": {"agree": 3, "disagree": 0}, "mean_difference": -0.54, "mean_absolute_difference_as_percent_of_the_mean_size": 7.0, "mean_absolute_difference_in_changes_between_members_as_percent_of_their_mean_size": 24.5}}}, {"quantity": "the tetragonal phase's static permittivity normal to the film, with its fourfold axis in the film's plane", "methods_and_checks": ["DFT, for one domain at 0 K, from structures that the learned potential PET-MAD proposed. Each functional has its own relaxations. Against measurements, the static permittivity of stress-free cells in r²SCAN+rVV10 had errors of −31 to +145% (8 values) in HfO2 and its alloys and −11 to +27% (6 values) in ZrO2 and its alloys."], "members": [{"member": "n = 0 (Zr32O64)", "note": "In every method the tetragonal cell has distorted with the cell's own period, and only 0% of the Hf and Zr that could have eight bonds keep them. That can halve its permittivity.", "r²SCAN+rVV10": 20.3, "r²SCAN": 20.7, "LDA": 19.7}, {"member": "n = 1 (Zr32O63)", "note": "In every method the tetragonal cell has distorted with the cell's own period, and only 0% of the Hf and Zr that could have eight bonds keep them. That can halve its permittivity.", "r²SCAN+rVV10": 20.4, "r²SCAN": 20.8, "LDA": 19.9}, {"member": "n = 2 (Zr32O62)", "note": "Its own record lists a doubt. In r²SCAN+rVV10 the tetragonal cell would deform if it were wholly free, so its permittivity is only that of a held cell. The other methods weren't tested for that. The tetragonal phase's atoms moved further after its cell was relaxed, which leaves a stress of 0.4 GPa in r²SCAN+rVV10.", "LDA": 81.7}]}, {"quantity": "the monoclinic phase's static permittivity normal to the film, with its long axis (when stress-free) in the film's plane and its twofold axis in the film's plane", "methods_and_checks": ["DFT, for one domain at 0 K, from structures that the learned potential PET-MAD proposed. Each functional has its own relaxations. Against measurements, the static permittivity of stress-free cells in r²SCAN+rVV10 had errors of −31 to +145% (8 values) in HfO2 and its alloys and −11 to +27% (6 values) in ZrO2 and its alloys."], "members": [{"member": "n = 0 (Zr32O64)", "r²SCAN+rVV10": 22.2, "r²SCAN": 22.6, "PBEsol": 23.3, "LDA": 22.0}, {"member": "n = 1 (Zr32O63)", "r²SCAN+rVV10": 22.2, "r²SCAN": 22.7, "PBEsol": 23.4, "LDA": 22.1}, {"member": "n = 2 (Zr32O62)", "note": "Its own record lists a doubt. In LDA the monoclinic phase's gap is under 0.6 eV, where a functional's error in the gap can weigh heavily on the responses.", "r²SCAN+rVV10": 22.6, "r²SCAN": 23.0, "PBEsol": 24.0, "LDA": 22.9}], "agreement": {"margin": 0.2, "all methods": {"on_each_member's_sign": {"agree": 3, "disagree": 0}, "on_each_pair's_order": {"agree": 2, "disagree": 0, "too_close_to_tell": 1}}, "r²SCAN against r²SCAN+rVV10": {"on_each_member's_sign": {"agree": 3, "disagree": 0}, "on_each_pair's_order": {"agree": 2, "disagree": 0, "too_close_to_tell": 1}, "mean_difference": 0.433, "mean_absolute_difference_as_percent_of_the_mean_size": 1.9, "mean_absolute_difference_in_changes_between_members_as_percent_of_their_mean_size": 25.0}, "PBEsol against r²SCAN+rVV10": {"on_each_member's_sign": {"agree": 3, "disagree": 0}, "on_each_pair's_order": {"agree": 2, "disagree": 0, "too_close_to_tell": 1}, "mean_difference": 1.23, "mean_absolute_difference_as_percent_of_the_mean_size": 5.5, "mean_absolute_difference_in_changes_between_members_as_percent_of_their_mean_size": 75.0}, "LDA against r²SCAN+rVV10": {"on_each_member's_sign": {"agree": 3, "disagree": 0}, "on_each_pair's_order": {"agree": 2, "disagree": 0, "too_close_to_tell": 1}, "mean_difference": 0.0, "mean_absolute_difference_as_percent_of_the_mean_size": 0.9, "mean_absolute_difference_in_changes_between_members_as_percent_of_their_mean_size": 125.0}}}]}